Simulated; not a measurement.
{"formula": "Sr0.5Ba0.5NbO3", "space_group": "Pm-3m", "property": "random alloy", "of": {"alloy": "Sr1-xBaxNbO3", "x": 0.5}, "method": {"name": "r²SCAN on a special quasirandom cell of 80 atoms, at 0 K and without the entropy of mixing", "program": "The DFT code, and icet 4.0 for the arrangement", "known_error": "We have no test on such alloys, and in our tests on eight alloys of two metals, the mixing energy missed the measured or fitted one by 17 meV per atom on average, and by 48 in Cu–Au."}, "notes": ["Neither end member was found to have moments, and the cell was calculated without spin.", "The distances are means over each shared site's 12 nearest atoms.", "The formation energy is relative to bcc Ba, fcc Sr (ferromagnetic in r²SCAN, unlike the real metal; the moments lower that metal by about 8 meV per Sr atom), bcc Nb and O₂ molecules."], "structure": {"cell": {"a": 4.068}, "sites": [[{"Sr": 0.5, "Ba": 0.5}, "1a", 0, 0, 0], ["Nb", "1b", 0.5, 0.5, 0.5], ["O", "3c", 0, 0.5, 0.5]], "relaxed_in": "r²SCAN", "starting_structure": "one between the relaxed SrNbO3 and BaNbO3, both begun in the structure of SrNbO3, which is a calculated one from the Materials Project"}, "values": {"mixing_energy_meV_per_atom": 0.7, "interaction_parameter_eV_per_shared_site": 0.013, "formation_energy_eV_per_atom": -3.103, "density_g_per_cm3": 6.25, "volume_Å3_per_atom": 13.47, "volume_above_vegards_law_percent": -0.1, "mean_nearest_neighbour_distances_Å": {"Sr–O": 2.86, "Ba–O": 2.9}}, "ground_state": {"method": "r²SCAN", "program": "dft", "energy_above_hull_meV_per_atom": 3}, "notes_on_the_results": {"notes": ["By a learned potential, SrNbO3 would distort in this structure and gain 4 meV per atom. Its energy and volume leave that out, while the alloy's cell was free to distort, so the mixing energy may be too low, and the departure from Vegard's law may be the distortion's.", "The mixing energy takes the end members on the cell's own k-points, and would be −0.9 meV per atom with them on their usual meshes. In our tests on small cells of metals, the k-points left errors of up to 4 meV per atom in the mixing energy.", "The structure is the supercell's average, in SrNbO3's symmetry, and the atoms lie up to 0.05 Å from its sites. A learned potential took the relaxation's first steps, and DFT finished it."]}, "run_times": {"this_property": ["r²SCAN single point, 12 runs: from 3 s (5 atoms, 250 k-points, light settings) to 10 s (10 atoms, 216 k-points, spin-polarised, light settings) on 4 vCPUs (AMD EPYC), summing to 62 s.", "r²SCAN relaxation (5 atoms, 9×9×9 k-mesh, 6 steps): 7 s on 4 vCPUs (AMD EPYC).", "r²SCAN single point with band energies (5 atoms, 686 k-points, bands at 140 k-points): 4 s on 4 vCPUs (AMD EPYC).", "The learned potential PET-MAD, first guess at the structure, which DFT may not use (5 atoms): 13 s on 4 vCPUs (AMD EPYC).", "r²SCAN single point, 11 runs: from 4 s (5 atoms, 256 k-points, light settings) to 11 s (10 atoms, 128 k-points, spin-polarised, light settings) on 4 vCPUs (AMD EPYC), summing to 74 s.", "r²SCAN single point (80 atoms, 108 k-points): 3.8 min on 16 vCPUs (AMD EPYC).", "r²SCAN relaxation (5 atoms, 9×9×9 k-mesh, 4 steps): 8 s on 4 vCPUs (AMD EPYC).", "r²SCAN relaxation (80 atoms, 60 k-points, 3 steps): 3.2 min on 16 vCPUs (AMD EPYC).", "r²SCAN single point with band energies (5 atoms, 686 k-points, bands at 140 k-points): 10 s on 4 vCPUs (AMD EPYC).", "The learned potential PET-MAD, relaxations of the shaken end members, with the choice of their supercell (80 atoms): 2.2 min on 4 vCPUs (AMD EPYC).", "icet and the learned potential PET-MAD, search for a special quasirandom structure, and its relaxation to start DFT from (80 atoms): 30 s on 4 vCPUs (AMD EPYC).", "Together these used 2.2 vCPU-hours.", "Its runs, timed or not, include those on its pure end members."]}}